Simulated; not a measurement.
{"formula": "Sr3Pd4Al7", "space_group": "C2/m", "property": "relaxed structure and formation energy", "method": {"name": "r²SCAN", "program": "dft", "known_error": "On alloys and other crystals with few anions or none in our tests, it missed measured formation enthalpies by 0.05 eV per atom and volumes by 1.5% on average. Its competing phases and elements may have used any of our builds. Put on one zero, their energies agreed within 0.13 meV per atom in nine of ten, but about one magnetic run in fifty ended in another state."}, "notes": ["The hull is built from a list of measured and predicted phases of these elements, in the same method. Most of those were relaxed by a learned potential and then loosely by DFT, which in a few left the potential's cell as it was.", "In our tests the cohesive energies of 22 transition metals missed by 0.4 eV per atom on average, and a compound carries its elements' errors in proportion.", "The states at the Fermi level are averaged over about 0.1 eV.", "A label such as Sr1 counts that element's sites, in the structure's order.", "The formation energy is relative to fcc Sr (ferromagnetic in r²SCAN, unlike the real metal; the moments lower that metal by about 8 meV per Sr atom), fcc Pd (ferromagnetic in r²SCAN, unlike the real metal; the moments lower that metal by about 10 meV per Pd atom) and fcc Al.", "Our list of phases has no other structure of this formula, so none was compared."], "caution": "Some of these results are doubtful; see the notes after them.", "values": {"formation_energy_eV_per_atom": -0.624, "energy_above_hull_meV_per_atom": 78, "cohesive_energy_eV_per_atom": 3.98, "band_gap_eV": 0.0, "states_at_fermi_level_per_eV_per_atom": 0.41, "unenhanced_sommerfeld_coefficient_mJ_per_K2_per_mol_of_atoms": 0.98, "density_g_per_cm3": 4.91, "volume_Å3_per_atom": 21.2, "magnetic_order": "none", "dimensions_of_bonding": 3, "is_polar": false, "nearest_neighbours_Å": {"Pd–Al": 2.48, "Sr–Pd": 3.11}, "neighbours": {"Sr1": "6 Pd (2 at 3.30 and 4 at 3.86 Å), 10 Al (2 at 3.37, 4 at 3.80 and 4 at 3.84 Å) and 2 Sr at 3.80 Å", "Sr2": "5 Pd (1 at 3.11, 2 at 3.26 and 2 at 3.41 Å), 10 Al at 3.31 to 3.61 Å and 1 Sr at 3.80 Å", "Pd1": "7 Al at 2.57 to 2.94 Å and 3 Sr (1 at 3.30 and 2 at 3.41 Å)", "Pd2": "4 Al (2 at 2.48, 1 at 2.59 and 1 at 2.63 Å), 2 Pd at 3.03 Å and 5 Sr (1 at 3.11, 2 at 3.26 and 2 at 3.86 Å)", "Al1": "2 Pd at 2.69 Å, 6 Al (2 at 2.71 and 4 at 3.05 Å) and 4 Sr at 3.46 Å", "Al2": "4 Pd (2 at 2.48, 1 at 2.63 and 1 at 2.94 Å), 3 Al (2 at 2.68 and 1 at 2.71 Å) and 4 Sr (2 at 3.33, 1 at 3.37 and 1 at 3.61 Å)", "Al3": "3 Pd (1 at 2.59 and 2 at 2.62 Å), 3 Al (1 at 2.68 and 2 at 2.89 Å) and 5 Sr (1 at 3.31, 2 at 3.35 and 2 at 3.84 Å)", "Al4": "3 Pd (2 at 2.57 and 1 at 2.59 Å), 5 Al (3 at 2.68 and 2 at 3.05 Å) and 4 Sr (1 at 3.41, 1 at 3.48 and 2 at 3.80 Å)"}, "lowest_mixture_of_other_formulas": [{"formula": "SrPdAl2", "space_group": "Cmcm", "share_of_atoms": 0.857, "formation_energy_eV_per_atom": -0.665, "structure_is_by_analogy": true}, {"formula": "PdAl", "space_group": "P2_13", "share_of_atoms": 0.143, "formation_energy_eV_per_atom": -0.926, "structure_is_from": "the Materials Project"}], "energy_above_that_mixture_meV_per_atom": 78}, "structure": {"cell": {"a": 16.463, "b": 4.346, "c": 10.522, "beta": 127.95}, "sites": [["Sr", "2a", 0, 0, 0], ["Sr", "4i", 0.2921, 0, 0.301], ["Pd", "4i", 0.1097, 0, 0.8224], ["Pd", "4i", 0.3188, 0, 0.62], ["Al", "2c", 0, 0, 0.5], ["Al", "4i", 0.1171, 0, 0.3989], ["Al", "4i", 0.3091, 0, 1.0036], ["Al", "4i", 0.504, 0, 0.7074]], "relaxed_in": "r²SCAN", "before_relaxation": {"source": "a guess, made by putting other elements into a known structure and scaling its cell", "space_group": "C2/m", "cell": {"a": 16.081, "b": 4.273, "c": 9.629, "beta": 122.33}, "sites": [["Sr", "2a", 0, 0, 0], ["Sr", "4i", 0.3101, 0, 0.2997], ["Pd", "4i", 0.1187, 0, 0.8385], ["Pd", "4i", 0.3383, 0, 0.7261], ["Al", "2c", 0, 0, 0.5], ["Al", "4i", 0.1637, 0, 0.4307], ["Al", "4i", 0.3149, 0, 0.9673], ["Al", "4i", 0.4974, 0, 0.7224]]}}, "notes_on_the_results": {"notes": ["DFT reaches this structure both by itself and after a learned potential has taken the relaxation's first steps. No distortion of lower symmetry was looked for, except any that an order of spins or orbitals brings, so the crystal may be unstable against one.", "The crystal's relaxation moved far from the starting structure.", "No moments survive from a start with parallel spins."]}, "run_times": {"relaxation_and_ground_state": ["The learned potential PET-MAD, first guess at the structure, which DFT may not use (14 atoms): 16 s on 4 vCPUs (AMD EPYC).", "r²SCAN single point, 3 runs (14 atoms): from 13 s to 21 s (both of those: 40 k-points, spin-polarised) on 4 vCPUs (AMD EPYC), summing to 47 s.", "r²SCAN single point, 2 runs (14 atoms): 10 s (135 k-points, spin-polarised, light settings) and 13 s (324 k-points) on 16 vCPUs (AMD EPYC).", "r²SCAN relaxation, 3 runs (14 atoms): from 9 s (60 k-points, 2 steps) to 14 s (60 k-points, 11 steps) on 16 vCPUs, summing to 36 s.", "r²SCAN single point with band energies (14 atoms, 160 k-points, bands at 218 k-points): 18 s on 16 vCPUs (AMD EPYC).", "Together these used 25 vCPU-minutes."]}}